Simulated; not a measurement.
{"formula": "Ca2PdAu", "space_group": "P4/mmm", "property": "optical response and colour of a metal", "method": {"name": "r²SCAN", "program": "dft", "known_error": "In our tests on 21 metals, its reflectance near 633 nm missed the measured one by 4 percentage points in the median, but by 19 to 28 in copper, TiN and AuAl₂, and in an earlier test by 38 in VN."}, "notes": ["The spectrum is that of independent particles, without local fields or spin–orbit coupling. The free electrons' damping isn't calculated, but taken as 0.1 eV. The transitions between bands are smeared by 0.1 eV, and their lifetimes, which would smooth peaks and dips, are left out.", "A reflectance is a flat surface's at normal incidence, and the colour is that of its mirror reflection in daylight. They and ε are means over polarisations. The film is free-standing and has that mean ε, and the sunlight is AM1.5G. The sphere is far smaller than the wavelength, and a value for a range is a mean over photon energy.", "r²SCAN puts the filled d bands of Au too high, so any transitions from them begin too low, in a true metal by some tenths of an eV.", "The lowest plasmon is taken as the first energy at which ε₁ rises through zero with an ε₂ under 2, or under 5 if that zero is sharp. The strongest peak of energy loss can lie far higher. Over 8 eV ε₁ often grazes zero, so the plasmon can be many eV wide, and another zero could have counted. Its energy hasn't been tested against measurement."], "caution": "The crystal's structure or ground state is in some doubt; see the notes after the results.", "structure": {"cell": {"a": 3.57, "c": 7.069}, "sites": [["Ca", "2g", 0, 0, 0.2427], ["Pd", "1c", 0.5, 0.5, 0], ["Au", "1d", 0.5, 0.5, 0.5]], "relaxed_in": "r²SCAN", "starting_structure": "a calculated one from the Open Quantum Materials Database"}, "values": {"unscreened_plasma_energy_of_free_electrons_eV": 5.53, "least_unscreened_plasma_energy_over_polarisations_eV": 5.37, "polarisation_of_plasmon_and_onset": "none, as they are those of the mean ε", "lowest_plasmon_eV": 10.58, "interband_onset_eV": null, "reflectance_percent": {"450 nm": 49, "550 nm": 61, "633 nm": 69, "650 nm": 71}, "permittivity_at_633_nm": {"ε1": -8.7, "ε2": 7.6}, "interband_ε2": {"0.5 eV": 9.9, "0.75 eV": 29, "1 eV": 47, "1.25 eV": 24, "1.5 eV": 13, "2 eV": 7.2, "3 eV": 4.8, "5 eV": 4.5}, "plasmonic_quality_−ε1/ε2_at_633_nm": 1.1, "colour_CIELAB": {"L*": 82, "a*": 2, "b*": 11, "C*": 11}, "sunlight_absorbed_by_an_opaque_piece_percent": 31, "daylight_through_a_10_nm_film_percent": 47, "width_of_hyperbolic_range_eV": 0.0, "absorption_of_a_small_sphere_in_water_um2_per_um3": {"400 to 700 nm": 39, "700 to 1350 nm": 3.9}, "mean_interband_ε2_from_800_to_2500_nm": 27}, "ground_state": {"method": "r²SCAN", "program": "dft", "energy_above_hull_meV_per_atom": 35, "magnetic_order": "none"}, "notes_on_the_results": {"notes": ["The free electrons' plasma energy is 5.53 eV (5.6 across c and 5.4 along c). The mean ε₁ first rises through zero at 4.33 eV, but with an ε₂ of 3.0 that is too damped to count as a plasmon. With such a loss a zero counts only if its width is under a fifth of its energy, and this one's width is 1.78 eV. The lowest zero that is sharp, or has little loss, is the plasmon at 10.58 eV.", "Up to 8 eV, the mean ε₂ of the transitions between bands has local peaks of 47 at 1.0 eV and 5.0 at 5.9 eV. It is already over 1 at 0.3 eV, the lowest energy that is looked at, so no onset is given. A clear window, in which it stays under 1 just above the plasmon, is looked for only where the plasmon lies under 5 eV.", "At 633 nm, depending on the polarisation, it reflects 70% across c and 67% along c, a contrast of 2 points by the unrounded values.", "Between 0.5 and 5 eV, a small sphere of it in water absorbs with its most prominent peak at 3.99 eV, where its cross-section for each volume is 76 μm² per μm³ and ε is −0.85 + 3.0i. The sphere's plasmon needs ε₁ near −3.5 and a small ε₂.", "From 6.11 eV to 6.25 eV, ε₁ is negative for one polarisation and positive for another, and that is the widest of several such stretches. But to count as hyperbolic it has to be larger in size than ε₂ in both, and no such range is 0.05 eV wide. Within that stretch it comes nearest at 6.16 eV, where ε is 0.36 + 4.4i across c and −0.06 + 4.7i along c.", "The remaining notes are on the crystal's structure and ground state.", "The crystal lies 35 meV per atom above another structure of this formula, one from Alexandria in space group P2_1/m."]}, "run_times": {"this_property": ["r²SCAN single point with independent-particle optics (4 atoms, 648 k-points, 324-point k-mesh for the optics, 72 bands, k·p interpolation between the k-points): 42 s on 4 vCPUs (Intel Xeon)."]}}